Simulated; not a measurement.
{"formula": "UPdSb", "space_group": "P6_3/mmc", "property": "surface energy and work function", "of": {"face": "(1 0 -1 0)", "termination": "half a plane of U, with PdSb at 1.33 Å beneath it as cut"}, "method": {"name": "r²SCAN on a slab", "program": "dft", "known_error": "In our r²SCAN tests on four faces of Fe and Ni, work functions were 0.25 to 1.0 eV too low, and Fe's mean surface energy matched measurement; other magnets' are untested."}, "notes": ["The slab was started in the crystal's magnetic order, and no other was tried at the face.", "Its f electrons can settle in other orbitals than the crystal's, which isn't checked directly. In our tests that moved a metal's surface energy by about 0.1 J/m², and made an oxide's far too high.", "The surface stress is rough: in our test on one face of a metal, it went from 0.8 to 1.9 N/m with the mesh and the thickness.", "The moments are sizes, for each element's outermost atoms, however deep those lie. Each is within a sphere whose radius is about 0.4 of its atom's shortest bond, so a change in that bond at the face changes the value by that alone.", "The cut leaves half of one plane on each side, and a face that ends in a whole plane can have very different values.", "The cut breaks 17.0 U–Pd (3.28 to 3.32 Å), 17.0 U–Sb (3.28 to 3.31 Å), 5.7 Pd–Sb (2.66 Å) and 5.7 U–U (3.86 Å) bonds per nm², for the two new faces together.", "The slab is bare and stoichiometric. A learned potential (PET-OMat) chose its cut and starting positions, from which r²SCAN relaxed it, with its middle held. A reconstruction may have been missed, and no other thickness was tried.", "The values leave out spin–orbit coupling.", "The remaining notes are on the crystal's structure and ground state.", "A real form can lie above another if it is made at high pressure or temperature. DFT can also misrank two forms, as r²SCAN puts rutile above anatase, and hcp Co above bcc.", "A partly filled 5f shell has several states in r²SCAN, and a calculation can end in one that is up to 0.1 eV per atom above the lowest, with another gap and another ranking of the magnetic orders. In our tests, r²SCAN's volumes for metals with moments on uranium ran from 4% too small to 7% too large.", "DFT can miss strong correlation in the 5f bands of uranium, so the real states at the Fermi level may be quite different.", "r²SCAN can give a metal moments that are too large, or that the real one lacks, and can choose the wrong order."], "caution": "Some of these results are doubtful; see the notes after them.", "structure": {"cell": {"a": 4.618, "c": 7.711}, "sites": [["U", "2a", 0, 0, 0], ["Pd", "2c", "1/3", "2/3", 0.25], ["Sb", "2d", "1/3", "2/3", 0.75]], "relaxed_in": "r²SCAN", "starting_structure": "a calculated one from the Materials Project", "slab": {"atoms": 24, "thickness_A": 16.1, "surface_cell": {"a": 4.58, "b": 7.71, "gamma": 90.0}}}, "values": {"surface_energy_J_per_m2": 1.3, "work_function_eV": 2.53, "tensile_surface_stress_averaged_over_directions_N_per_m": -1.3, "outer_atoms_move_out_from_slab_middle_A": {"U": -0.65}, "moment_within_spheres_of_topmost_atoms_μB": {"U": 2.69}, "their_moment_within_spheres_in_the_crystal_μB": {"U": 2.72}}, "ground_state": {"method": "r²SCAN", "program": "dft", "energy_above_hull_meV_per_atom": 29, "magnetic_order": "ferromagnetic", "kind_of_order_is_decided_in_this_method": false}, "notes_on_the_results": {"notes": ["Those differ slightly, which adds to the error of any difference between the runs, and can by itself fail a check.", "Relaxed in a learned potential, the crystal itself gains a little by distorting, which may have lowered this surface energy by up to 0.08 J/m².", "Another cut of this face gives 1.29 J/m².", "The remaining notes are on the crystal's structure and ground state.", "The crystal lies 29 meV per atom above another structure of this formula, one from our own calculations in space group P6_3mc.", "The ground state's moments on uranium are the spins alone, without the orbital moments that spin–orbit coupling brings. The real moments on uranium, and their order, may be quite different, and in many such metals they vanish.", "The magnetic order is undecided, since the states that were compared may fill their orbitals differently.", "A distortion to a lower symmetry strains the crystal by up to 0.8% and shifts atoms by up to 0.01 Å, which is averaged out in the structure that is given.", "Spin–orbit coupling takes the ground state's density of states at the Fermi level from 0.40 to 0.54 per eV per atom."]}, "run_times": {"this_property": ["The learned potential PET-OMat, first guess at the structure, which DFT may not use (12 atoms): 9 s on 4 vCPUs (AMD EPYC).", "The learned potential PET-OMat, screening and relaxations of candidate slabs, 3 runs (at most 96 atoms): from 92 s (1 face) to 9.8 min (13 faces) on 16 vCPUs (AMD EPYC), summing to 14 min.", "r²SCAN relaxation in a fixed cell, 3 runs (24 atoms, spin-polarised, cell with vacuum): from 2.2 min (40 k-points, 5 steps) to 5.2 min (32 k-points, 7 steps) on 16 vCPUs (AMD EPYC), summing to 11 min.", "r²SCAN single point, 4 runs (spin-polarised): from 2.2 min (24 atoms, 60 k-points, cell with vacuum) to 4.3 min (24 atoms, 96 k-points, cell with vacuum) on 16 vCPUs (AMD EPYC), summing to 13 min.", "r²SCAN single point, 3 runs (spin-polarised): from 10 min (12 atoms, 756 k-points) to 86 min (24 atoms, 96 k-points, cell with vacuum) on 32 vCPUs, summing to 1.9 h.", "r²SCAN relaxation in a fixed cell (24 atoms, 40 k-points, spin-polarised, cell with vacuum, 5 steps): 38 min on 16 vCPUs (AMD EPYC).", "r²SCAN single point, with its SCF unconverged (24 atoms, 96 k-points, spin-polarised, cell with vacuum): 50 min on 16 vCPUs (AMD EPYC).", "Together these used 93 vCPU-hours.", "These runs were for 4 cuts of its faces together."]}}